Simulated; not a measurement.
{"formula": "Au6InGe2", "space_group": "C2/m", "property": "Mössbauer parameters", "of": {"nucleus": "197Au"}, "method": {"name": "r²SCAN", "program": "dft", "known_error": "Those of linear gold(I) were 11 to 38% too small, and those of square-planar gold(III) up to 1.9 mm/s off, most of all where the measured one is near zero."}, "notes": ["Spin–orbit coupling is left out, which can move the gradients at and beside Au and In. In our tests it moved some heavy elements' by next to nothing, and Bi's in Bi₂Se₃ by over half.", "Where the asymmetry is near 1, the signs and Vzz's axis say little.", "The line was fitted to shifts from −1.47 to +2.45 mm/s, so one outside that range may be further off."], "caution": "The crystal's structure or ground state is in some doubt; see the notes after the results.", "structure": {"cell": {"a": 10.503, "b": 3.84, "c": 9.368, "beta": 109.52}, "sites": [["Au", "4i", 0.0444, 0, 0.6861], ["Au", "4i", 0.2577, 0, 0.3095], ["Au", "4i", 0.2997, 0, 0.9268], ["In", "2a", 0, 0, 0], ["Ge", "4i", 0.3727, 0, 0.6004]], "relaxed_in": "r²SCAN", "starting_structure": "a calculated one from the Alexandria database"}, "values": {"sites": {"Au1": {"isomer_shift_mm_per_s": null, "quadrupole_splitting_mm_per_s": 1.66, "Vzz_1e21_V_per_m2": 15.1, "asymmetry": 0.49, "Vzz_axis": "along c"}, "Au2": {"isomer_shift_mm_per_s": null, "quadrupole_splitting_mm_per_s": 0.78, "Vzz_1e21_V_per_m2": 7.22, "asymmetry": 0.28, "Vzz_axis": "at 73° to its shortest bond (to Ge)"}, "Au3": {"isomer_shift_mm_per_s": null, "quadrupole_splitting_mm_per_s": 0.5, "Vzz_1e21_V_per_m2": 4.22, "asymmetry": 0.91, "Vzz_axis": "along a"}}}, "ground_state": {"method": "r²SCAN", "program": "dft", "energy_above_hull_meV_per_atom": 77, "magnetic_order": "none"}, "notes_on_the_results": {"notes": ["The parameters are for atoms at rest. Velocities are for the γ ray of 77.3 keV. The splitting has the sign of eQVzz, for the ground level's tabulated quadrupole moment Q of +547 mb (Stone, IAEA, INDC(NDS)-0833, 2021). A site's number counts its element's sites in the structure's order.", "At Au1 the isomer shift comes out as +2.76 mm/s.", "At Au2 the isomer shift comes out as +2.43 mm/s.", "At Au3 the isomer shift comes out as +1.96 mm/s.", "By Löwdin's projections in the DFT code, Au1's d orbitals hold 9.66 electrons, and dxy + dx²−y² − (dxz + dyz)/2 − dz² is −0.09, with z along the axis of Vzz; Au2's d orbitals hold 9.60 electrons, and dxy + dx²−y² − (dxz + dyz)/2 − dz² is −0.04, with z along the axis of Vzz; Au3's d orbitals hold 9.71 electrons, and dxy + dx²−y² − (dxz + dyz)/2 − dz² is +0.01, with z along the axis of Vzz. These counts move charge from anions to cations, so they compare only between sites with like neighbours, and to about 0.03 electron. A positive imbalance makes Vzz more positive, but uneven p orbitals, which aren't counted, often outweigh it.", "The isomer shift is against a source in Pt, from the density at the nucleus by a straight line that is fitted to the measured shifts of 12 sites. It misses those by nearly a fifth of their range, so the shift isn't given as a value.", "The remaining notes are on the crystal's structure and ground state.", "The crystal's relaxation moved far from the starting structure."]}, "run_times": {"this_property": ["r²SCAN single point with electric field gradients (9 atoms, 2,304 k-points): 77 s on 16 vCPUs (Intel Xeon).", "r²SCAN single point with electric field gradients on a coarser k-mesh as a check (9 atoms, 1,152 k-points): 88 s on 4 vCPUs (Intel Xeon).", "r²SCAN single point (9 atoms, 540 k-points): 24 s on 16 vCPUs (Intel Xeon).", "Together these used 33 vCPU-minutes."]}}